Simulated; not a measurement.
{"formula": "Ag2InGaTe4", "space_group": "I-42m", "property": "shifts of the vibrations at Γ with pressure", "method": {"name": "harmonic modes at Γ, from force constants by displacements in r²SCAN+rVV10, in cells with 1% less and more volume, with the shape and atoms relaxed", "program": "The DFT code, with our own scripts for the modes and their slopes", "known_error": "In our tests on 14 insulators without moments, half of 62 measured slopes, all under 10 cm⁻¹ per GPa, were met within 0.4, and nine in ten within 1.1."}, "notes": ["A Grüneisen parameter is −d ln ν/d ln V, and a slope is that times the frequency over the bulk modulus, both at zero pressure and 0 K.", "Under 50 cm⁻¹ neither a Grüneisen parameter nor a slope counts as a value, since a small error in the forces can change them much.", "In our tests, two codes' Grüneisen parameters differed by up to 0.15 for lines above 170 cm⁻¹, and mostly by up to 0.4 for those from 90 to 150, and none under 90 was compared. For a line near 90 cm⁻¹ that pressure softens fast, they were −5.9 and −4.4.", "Polar modes are taken at their transverse frequencies.", "The values leave out spin–orbit coupling.", "The remaining notes are on the crystal's structure and ground state.", "r²SCAN+rVV10 puts Cu's and Ag's filled d levels too high, so such a compound's gap is typically 0.6 to 1.1 eV too narrow, and can close.", "With spin–orbit coupling a gap in r²SCAN+rVV10 is usually too narrow, so it needn't be nearer the real one than the gap without."], "values": {"highest_mode_slope_cm-1_per_GPa": 6.3, "highest_mode_gruneisen_parameter": 1.4, "least_gruneisen_parameter_of_modes_from_50_cm-1": -0.9, "modes": [{"frequency_cm-1": 30, "symmetry": "E", "allowed_in": "Raman and infrared", "gruneisen_parameter": null, "slope_cm-1_per_GPa": null, "kinetic_energy_and_motion": "Te 42%, Ag 32%, In 19%"}, {"frequency_cm-1": 34, "symmetry": "B1", "allowed_in": "Raman", "gruneisen_parameter": null, "slope_cm-1_per_GPa": null, "kinetic_energy_and_motion": "Ag 67%, Te 33%"}, {"frequency_cm-1": 56, "symmetry": "E", "allowed_in": "Raman and infrared", "gruneisen_parameter": -0.5, "slope_cm-1_per_GPa": -0.6, "kinetic_energy_and_motion": "Ag 51%, Te 37%"}, {"frequency_cm-1": 57, "symmetry": "B2", "allowed_in": "Raman and infrared", "gruneisen_parameter": -0.9, "slope_cm-1_per_GPa": -1.1, "kinetic_energy_and_motion": "Te 45%, In 35%, Ga 18%"}, {"frequency_cm-1": 113, "symmetry": "B2", "allowed_in": "Raman and infrared", "gruneisen_parameter": 2.4, "slope_cm-1_per_GPa": 5.8, "kinetic_energy_and_motion": "Ag 75%, Te 18%; stretches Ag–Te"}, {"frequency_cm-1": 119, "symmetry": "E", "allowed_in": "Raman and infrared", "gruneisen_parameter": 1.8, "slope_cm-1_per_GPa": 4.6, "kinetic_energy_and_motion": "Ag 48%, Te 27%, In 15%; stretches Ag–Te"}, {"frequency_cm-1": 123, "symmetry": "A2", "allowed_in": "neither Raman nor infrared", "gruneisen_parameter": 1.8, "slope_cm-1_per_GPa": 4.5, "kinetic_energy_and_motion": "Te 100%; stretches Ag–Te"}, {"frequency_cm-1": 128, "symmetry": "A1", "allowed_in": "Raman", "gruneisen_parameter": 1.4, "slope_cm-1_per_GPa": 3.9, "kinetic_energy_and_motion": "Te 100%"}, {"frequency_cm-1": 136, "symmetry": "E", "allowed_in": "Raman and infrared", "gruneisen_parameter": 2.2, "slope_cm-1_per_GPa": 6.4, "kinetic_energy_and_motion": "Te 56%, Ag 43%; stretches Ag–Te"}, {"frequency_cm-1": 138, "symmetry": "A1", "allowed_in": "Raman", "gruneisen_parameter": 1.6, "slope_cm-1_per_GPa": 4.6, "kinetic_energy_and_motion": "Te 100%"}, {"frequency_cm-1": 158, "symmetry": "B1", "allowed_in": "Raman", "gruneisen_parameter": 2.1, "slope_cm-1_per_GPa": 6.9, "kinetic_energy_and_motion": "Te 67%, Ag 33%; stretches Ag–Te"}, {"frequency_cm-1": 158, "symmetry": "E", "allowed_in": "Raman and infrared", "gruneisen_parameter": 1.8, "slope_cm-1_per_GPa": 5.9, "kinetic_energy_and_motion": "Te 50%, In 48%"}, {"frequency_cm-1": 167, "symmetry": "B2", "allowed_in": "Raman and infrared", "gruneisen_parameter": 1.7, "slope_cm-1_per_GPa": 5.9, "kinetic_energy_and_motion": "Te 55%, In 44%"}, {"frequency_cm-1": 187, "symmetry": "E", "allowed_in": "Raman and infrared", "gruneisen_parameter": 1.67, "slope_cm-1_per_GPa": 6.6, "kinetic_energy_and_motion": "Ga 67%, Te 32%; stretches Ga–Te"}, {"frequency_cm-1": 212, "symmetry": "B2", "allowed_in": "Raman and infrared", "gruneisen_parameter": 1.4, "slope_cm-1_per_GPa": 6.3, "kinetic_energy_and_motion": "Ga 69%, Te 25%; stretches Ga–Te"}], "bulk_modulus_GPa": 47, "percent_change_of_axes_for_1_percent_of_volume": {"a": 0.35, "c": 0.31}}, "structure": {"cell": {"a": 6.249, "c": 12.999}, "sites": [["Ag", "4d", 0, 0.5, 0.25], ["In", "2a", 0, 0, 0], ["Ga", "2b", 0, 0, 0.5], ["Te", "8i", 0.2372, 0.2372, 0.3763]], "relaxed_in": "r²SCAN+rVV10", "starting_structure": "a calculated one from the Alexandria database"}, "ground_state": {"method": "r²SCAN+rVV10", "program": "dft", "energy_above_hull_meV_per_atom": 18, "magnetic_order": "none"}, "notes_on_the_results": {"notes": ["A separate calculation of its harmonic spectrum, by frozen waves, found no imaginary mode at its own wavevectors.", "The remaining notes are on the crystal's structure and ground state.", "Another structure of this formula, one from the Materials Project in space group I-4, lies 17 meV per atom below the crystal."]}, "run_times": {"this_property": ["r²SCAN+rVV10 relaxation in a fixed cell, 5 runs (8 atoms, 147 k-points): from 9 s to 20 s (both of those: 3 steps) on 16 vCPUs, summing to 60 s.", "r²SCAN+rVV10 finite-difference Γ-point phonons with their ground state, 4 runs (8 atoms): from 54 s (147 k-points) to 3.1 min (600 k-points) on 16 vCPUs (AMD EPYC), summing to 8.4 min.", "Together these used 2.5 vCPU-hours."]}}